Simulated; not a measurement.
{"formula": "NaGeH", "space_group": "P2_1/m", "property": "effective masses", "method": {"name": "r²SCAN without spin–orbit coupling or phonons, as the bare bands' conductivity masses, averaged over each edge's carriers at 300 K", "program": "The DFT code and BoltzTraP2 26.3.1", "known_error": "In our tests against HSE06 with spin–orbit coupling, r²SCAN's mean masses were 8% off for the electrons of 12 semiconductors and 13% off for the holes of nine, which were mostly too light."}, "notes": ["A carrier's mass is the harmonic mean over directions.", "The distance to the next band is the least at one k-point, among the states within 0.1 eV of the edge.", "Coordinates of k are in the reciprocal axes of the conventional cell."], "caution": "The crystal's structure or ground state is in some doubt; see the notes after the results.", "structure": {"cell": {"a": 4.733, "b": 3.995, "c": 6.049, "beta": 113.08}, "sites": [["Na", "2e", 0.1108, 0.25, 0.2981], ["Ge", "2e", 0.4448, 0.25, 0.8545], ["H", "2e", 0.7898, 0.25, 0.8637]], "relaxed_in": "r²SCAN", "starting_structure": "a calculated one from the Alexandria database"}, "values": {"electron_mass_mₑ": 0.12, "electron_masses_by_direction_mₑ": {"along b": 0.072, "at 7° from the normal to the ab plane": 0.097, "at 7° from a": 1.4}, "electron_density_of_states_mass_mₑ": 0.31, "effective_density_of_conduction_states_at_300_K_per_cm3": 4.3e+18, "conduction_bottom_at": "near k = (0.18, 0, −0.55)", "distance_to_the_next_conduction_band_eV": 1.32, "hole_mass_mₑ": 0.26, "hole_masses_by_direction_mₑ": {"at 8° from the normal to the ab plane": 0.1, "along b": 0.88, "at 8° from a": 2.8}, "hole_density_of_states_mass_mₑ": 0.69, "effective_density_of_valence_states_at_300_K_per_cm3": 1.4e+19, "valence_top_at": "zone-boundary point k = (0, 0, 0.5)", "distance_to_the_next_valence_band_eV": 1.01}, "ground_state": {"method": "r²SCAN", "program": "dft", "energy_above_hull_meV_per_atom": 20, "magnetic_order": "none"}, "notes_on_the_results": {"notes": ["The remaining notes are on the crystal's structure and ground state.", "In r²SCAN, a gap as narrow as this crystal's is often half the real one, or less."]}, "run_times": {"this_property": ["r²SCAN single point with band energies, 4 runs (6 atoms, 216 k-points): from 9 s (bands at 144 k-points) to 13 s (bands at 250 k-points) on 4 vCPUs (Intel Xeon), summing to 41 s.", "r²SCAN single point with band energies, 2 runs (6 atoms, 216 k-points, bands at 320 k-points): 5 to 11 s each on 16 vCPUs (Intel Xeon).", "BoltzTraP2, band interpolation and Boltzmann transport (6 atoms, 2 bands, 630 irreducible k-points): 14 s on 4 vCPUs (Intel Xeon).", "Together these used 7.9 vCPU-minutes."]}}